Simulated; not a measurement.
{"formula": "MgHfNi2", "space_group": "Fm-3m", "property": "optical response and colour of a metal", "method": {"name": "r²SCAN", "program": "dft", "known_error": "In our tests on 21 metals, its reflectance near 633 nm missed the measured one by 4 percentage points in the median, but by 19 to 28 in copper, TiN and AuAl₂, and in an earlier test by 38 in VN."}, "notes": ["The spectrum is that of independent particles, without local fields or spin–orbit coupling. The free electrons' damping isn't calculated, but taken as 0.1 eV. The transitions between bands are smeared by 0.1 eV, and their lifetimes, which would smooth peaks and dips, are left out.", "A reflectance is a flat surface's at normal incidence, and the colour is that of its mirror reflection in daylight. They and ε are means over polarisations. The film is free-standing and has that mean ε, and the sunlight is AM1.5G. The sphere is far smaller than the wavelength, and a value for a range is a mean over photon energy. The dip is the lowest clear local minimum from 390 to 750 nm, and its place is only rough.", "The lowest plasmon is taken as the first energy at which ε₁ rises through zero with an ε₂ under 2, or under 5 if that zero is sharp. The strongest peak of energy loss can lie far higher. Over 8 eV ε₁ often grazes zero, so the plasmon can be many eV wide, and another zero could have counted. Its energy hasn't been tested against measurement."], "structure": {"cell": {"a": 6.165}, "sites": [["Mg", "4a", 0, 0, 0], ["Hf", "4b", 0.5, 0.5, 0.5], ["Ni", "8c", 0.25, 0.25, 0.25]], "relaxed_in": "r²SCAN", "starting_structure": "a calculated one from the Alexandria database"}, "values": {"unscreened_plasma_energy_of_free_electrons_eV": 5.84, "lowest_plasmon_eV": 14.46, "interband_onset_eV": null, "reflectance_percent": {"450 nm": 40, "550 nm": 39, "633 nm": 39, "650 nm": 38}, "permittivity_at_633_nm": {"ε1": 1.6, "ε2": 9.7}, "dip_in_reflectance": {"wavelength_nm": 680, "reflectance_percent": 36}, "interband_ε2": {"0.5 eV": 87, "0.75 eV": 27, "1 eV": 8.8, "1.25 eV": 5.2, "1.5 eV": 4.6, "2 eV": 9.5, "3 eV": 14, "5 eV": 10}, "colour_CIELAB": {"L*": 69, "a*": -1, "b*": -1, "C*": 1}, "sunlight_absorbed_by_an_opaque_piece_percent": 39, "daylight_through_a_10_nm_film_percent": 39, "absorption_of_a_small_sphere_in_water_um2_per_um3": {"400 to 700 nm": 18, "700 to 1350 nm": 10}, "mean_interband_ε2_from_800_to_2500_nm": 21}, "ground_state": {"method": "r²SCAN", "program": "dft", "energy_above_hull_meV_per_atom": 51, "magnetic_order": "none"}, "notes_on_the_results": {"notes": ["The mean ε₁ first rises through zero at 1.79 eV, but with an ε₂ of 7.2 that is too damped to count as a plasmon. The lowest zero that is sharp, or has little loss, is the plasmon at 14.46 eV.", "Up to 8 eV, the mean ε₂ of the transitions between bands has local peaks of 15 at 3.2 eV and 13 at 4.4 eV. It is already over 1 at 0.3 eV, the lowest energy that is looked at, so no onset is given. A clear window, in which it stays under 1 just above the plasmon, is looked for only where the plasmon lies under 5 eV.", "Between 0.5 and 5 eV, a small sphere of it in water absorbs with its most prominent peak at 1.67 eV, where its cross-section for each volume is 31 μm² per μm³ and ε is −3.6 + 5.7i. By 5 eV that cross-section has risen further, to 51. The sphere's plasmon needs ε₁ near −3.5 and a small ε₂."]}, "run_times": {"this_property": ["r²SCAN single point with independent-particle optics (4 atoms, 1,024 k-points, 72 bands, k·p interpolation between the k-points): 27 s on 4 vCPUs (AMD EPYC)."]}}